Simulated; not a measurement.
{"formula": "Hf2N", "space_group": "Pnnm", "property": "surface energy and work function", "of": {"face": "(0 1 0)", "termination": "Hf, with N at 0.97 Å beneath it as cut"}, "method": {"name": "r²SCAN on a slab", "program": "dft", "known_error": "In our r²SCAN tests, work functions were 0.2 eV too low on average and up to 0.7 (37 faces of 16 crystals), and five elements' mean surface energies within 21% of measurement; compounds' are untested."}, "notes": ["The surface stress is rough: in our test on one face of a metal, it went from 0.8 to 1.9 N/m with the mesh and the thickness.", "The cut breaks 47.8 Hf–Hf (3.16 to 3.19 Å) and 11.9 Hf–N (2.25 Å) bonds per nm², for the two new faces together.", "The slab is bare and stoichiometric. A learned potential (PET-OMat) chose its cut and starting positions, from which r²SCAN relaxed it. A reconstruction may have been missed, and no other thickness was tried.", "The values leave out spin–orbit coupling."], "values": {"surface_energy_J_per_m2": 2.69, "work_function_eV": 3.75, "tensile_surface_stress_averaged_over_directions_N_per_m": 3.5, "outer_atoms_move_out_from_slab_middle_A": {"Hf": -0.18}}, "structure": {"cell": {"a": 5.185, "b": 5.489, "c": 3.229}, "sites": [["Hf", "4g", 0.2689, 0.3227, 0], ["N", "2a", 0, 0, 0]], "relaxed_in": "r²SCAN", "starting_structure": "a calculated one from the Open Quantum Materials Database", "slab": {"atoms": 18, "thickness_A": 16.5, "surface_cell": {"a": 3.23, "b": 5.19, "gamma": 90.0}}}, "ground_state": {"method": "r²SCAN", "program": "dft", "energy_above_hull_meV_per_atom": 5, "magnetic_order": "none"}, "notes_on_the_results": {"notes": ["Another cut of this face gives 2.51 J/m²."]}, "run_times": {"this_property": ["The learned potential PET-OMat, first guess at the structure, which DFT may not use (6 atoms): 13 s on 4 vCPUs (AMD EPYC).", "The learned potential PET-OMat, screening and relaxations of candidate slabs, 4 runs (at most 112 atoms): from 25 s (1 face) to 3.1 min (14 faces) on 16 vCPUs, summing to 5.1 min.", "r²SCAN relaxation in a fixed cell, 5 runs (cell with vacuum): from 29 s (18 atoms, 84 k-points, 6 steps) to 70 s (36 atoms, 42 k-points, 7 steps) on 16 vCPUs, summing to 3.5 min.", "r²SCAN single point, 10 runs: from 10 s (12 atoms, 1,053 k-points) to 2.1 min (36 atoms, 81 k-points, cell with vacuum) on 16 vCPUs, summing to 7.6 min.", "Together these used 4.3 vCPU-hours.", "These runs were for 5 cuts of its faces together."]}}